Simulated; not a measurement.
{"material": "amorphous Ba₀.₆Ca₀.₄O₁ on GaN", "family": "amorphous insulators on GaN and silicon carbide", "design": {"channel": "GaN", "host": "Ba", "guest": "Ca", "share": 0.4, "nitrogen": 0}, "what": "one cell of amorphous Ba₀.₆Ca₀.₄O₁", "formula": "Ba29Ca19O48", "method": "Quenched from the melt with the learned potential PET-MAD, which also gave the vibrations, and relaxed with its cell in r²SCAN (our DFT code). The gap with vibrations is from one snapshot, so its difference from the gap at rest is noisy. A gap is at Γ. It passes over one filled level for every 20 anions, and up to as many empty ones that are spread over fewer than ten atoms. Our DFT code is version 0.2.0, and VASP is version 6.6.1, in our patched build r10. PET-MAD gives forces in two ways, as the gradient of its energy and by a quicker direct prediction, which needn't agree with it. This cell was quenched with the gradient, and the glasses in the method's own check against measurements with the direct forces. The optical permittivity is from r²SCAN in VASP.", "check_against_measurements": {"summary": "Barriers for holes were compared with 18 photoemission values from three groups, mostly of simple oxides on GaN. A change of insulator within one group's values was 0.63 eV off, against 1.03 eV for predicting no change, but among the metal oxides alone it was hardly better than predicting no change. Barriers for electrons failed the same check (1.6 eV off, no better than no change), and oxynitrides, the interface's own dipole and the other properties are unchecked.", "properties": {"barrier for holes": {"bar": "missed, with an error in a change of 0.63 eV, where 0.5 was allowed and predicting no change gives 1.03", "least_change_taken_as_resolved": "0.65 eV"}}, "failed": {"barrier for electrons": "an error in a change of 1.63 eV, against a bar of 0.50 and 1.60 for predicting no change"}}, "known_limit": "Against 12 measured cases on GaN and SiC, ten of this method's conduction edges were within about 0.8 eV, as often high as low. MgO's was about 3 eV too low, and that of an oxide of Al and Ti 1.5 eV too high. So a change in the barrier for electrons between insulators was no better than predicting none.", "caveats": ["By our own rule, a cell is partly crystallised if its cations' strongest Bragg peak is over half a perfect crystal's. Glassy ones have 0.15 to 0.4 of it, and some lie between.", "The hybrid's gaps of these glasses can miss those of real films by about 2 eV either way. Silica's is 9.9 eV against a measured 8.9 (Afanas'ev and Stesmans, 2000), and MgO's barriers on GaN are 2.3 eV for holes and 0.1 for electrons, against a measured 1.2 and 2.8 (Supardan and colleagues, 2019)."], "quench_ps": 14.1, "partly_crystallised": false, "density_g_cm3": 4.532, "optical_permittivity_zz": 3.581, "gap_ev": {"r2scan": 2.724, "hse06": 3.588, "dielectric_dependent_pbe0": 4.547, "dielectric_dependent_pbe0_with_vibrations": 4.287}, "cations": {"Ba": {"anions_around": 4.862, "median_bond_angstrom": 2.64}, "Ca": {"anions_around": 4.579, "median_bond_angstrom": 2.298}}, "largest_force_left_ev_angstrom": 0.048, "structure_from_learned_potential": {"lattice_angstrom": [[12.69, 0.0, 0.0], [0.0, 12.69, 0.0], [0.0, 0.0, 12.69]], "sites_fractional": [["Ba", 0.9577, 0.9796, 0.7065], ["O", 0.2011, 0.3561, 0.1461], ["O", 0.465, 0.7347, 0.0338], ["Ca", 0.4206, 0.4133, 0.5054], ["Ba", 0.6108, 0.8465, 0.1337], ["Ba", 0.001, 0.5723, 0.7039], ["Ba", 0.5528, 0.3805, 0.7822], ["Ba", 0.8836, 0.0024, 0.1202], ["O", 0.5801, 0.6872, 0.2478], ["O", 0.5339, 0.2969, 0.4117], ["O", 0.5577, 0.1822, 0.7605], ["Ba", 0.7206, 0.3915, 0.4258], ["O", 0.2733, 0.1199, 0.9592], ["Ca", 0.1329, 0.036, 0.8923], ["O", 0.1887, 0.8989, 0.4435], ["Ba", 0.1439, 0.1726, 0.1158], ["Ba", 0.5663, 0.6464, 0.4364], ["O", 0.7729, 0.1902, 0.4534], ["Ba", 0.8423, 0.727, 0.2589], ["Ca", 0.9262, 0.1034, 0.4128], ["O", 0.6474, 0.8967, 0.9117], ["O", 0.0227, 0.6844, 0.3597], ["Ca", 0.1082, 0.6802, 0.207], ["O", 0.6419, 0.4478, 0.9558], ["Ca", 0.4097, 0.64, 0.2054], ["Ba", 0.0924, 0.4429, 0.9959], ["Ca", 0.8027, 0.5186, 0.9539], ["O", 0.9363, 0.9518, 0.5128], ["Ba", 0.6624, 0.1118, 0.2756], ["Ba", 0.2634, 0.768, 0.0041], ["Ba", 0.1094, 0.3435, 0.3622], ["O", 0.4679, 0.2548, 0.1453], ["Ca", 0.2737, 0.5245, 0.8009], ["O", 0.3892, 0.4286, 0.8906], ["Ba", 0.7535, 0.8848, 0.4764], ["Ba", 0.5916, 0.1532, 0.561], ["O", 0.4104, 0.9373, 0.7755], ["Ba", 0.1968, 0.0782, 0.5299], ["O", 0.5665, 0.4962, 0.5954], ["O", 0.4356, 0.7531, 0.5491], ["Ba", 0.9797, 0.7502, 0.9647], ["O", 0.7356, 0.1745, 0.0944], ["Ca", 0.0424, 0.8098, 0.4843], ["O", 0.5799, 0.6619, 0.8074], ["O", 0.7845, 0.6789, 0.4671], ["Ca", 0.9405, 0.5504, 0.453], ["Ba", 0.3839, 0.1715, 0.3495], ["Ca", 0.4889, 0.8094, 0.8676], ["O", 0.642, 0.9628, 0.6228], ["O", 0.8248, 0.1116, 0.7511], ["Ca", 0.6387, 0.5599, 0.1383], ["Ca", 0.4529, 0.6278, 0.6777], ["Ba", 0.8699, 0.3151, 0.1905], ["O", 0.1163, 0.4508, 0.7987], ["Ba", 0.7314, 0.6048, 0.6549], ["Ba", 0.3616, 0.1225, 0.7812], ["O", 0.7682, 0.9284, 0.2743], ["O", 0.3242, 0.5047, 0.6335], ["O", 0.5139, 0.988, 0.2445], ["Ca", 0.4935, 0.3971, 0.2655], ["O", 0.1531, 0.0515, 0.7171], ["Ca", 0.4763, 0.9127, 0.6137], ["O", 0.1006, 0.719, 0.6182], ["O", 0.2848, 0.288, 0.4764], ["O", 0.9968, 0.1026, 0.979], ["Ba", 0.2331, 0.6214, 0.4842], ["O", 0.1191, 0.8618, 0.8816], ["Ba", 0.8839, 0.2647, 0.6144], ["Ba", 0.3796, 0.8844, 0.3581], ["Ba", 0.4213, 0.0682, 0.0833], ["O", 0.272, 0.0517, 0.2194], ["Ba", 0.2305, 0.8318, 0.7171], ["O", 0.0976, 0.4788, 0.5109], ["O", 0.1183, 0.633, 0.0342], ["O", 0.8489, 0.6398, 0.8291], ["Ba", 0.8507, 0.212, 0.9226], ["O", 0.9945, 0.8162, 0.1521], ["O", 0.8513, 0.4605, 0.5996], ["Ca", 0.3569, 0.3673, 0.0574], ["O", 0.4151, 0.0412, 0.5082], ["O", 0.464, 0.4987, 0.1155], ["O", 0.9046, 0.3913, 0.0104], ["Ca", 0.6623, 0.0295, 0.7856], ["O", 0.267, 0.7511, 0.2236], ["O", 0.0365, 0.207, 0.5061], ["Ba", 0.1238, 0.9337, 0.2625], ["O", 0.7611, 0.6633, 0.0589], ["O", 0.4161, 0.529, 0.3648], ["Ba", 0.1725, 0.3451, 0.6313], ["O", 0.9838, 0.1186, 0.2471], ["O", 0.6713, 0.4045, 0.2196], ["Ca", 0.4865, 0.573, 0.9473], ["O", 0.3453, 0.6852, 0.8239], ["Ca", 0.7143, 0.7347, 0.8991], ["Ca", 0.6213, 0.3124, 0.0737], ["O", 0.9145, 0.4226, 0.342]]}, "structure_after_r2scan": {"lattice_angstrom": [[13.034, -0.14, 0.153], [-0.14, 12.18, -0.079], [0.153, -0.079, 12.725]], "sites_fractional": [["Ba", 0.9714, 0.9764, 0.7093], ["O", 0.2047, 0.3487, 0.1496], ["O", 0.4616, 0.7356, 0.0389], ["Ca", 0.4185, 0.4084, 0.5038], ["Ba", 0.6155, 0.8526, 0.1319], ["Ba", 0.9987, 0.58, 0.7075], ["Ba", 0.5732, 0.3854, 0.7798], ["Ba", 0.8868, 0.0238, 0.1356], ["O", 0.5715, 0.6917, 0.2452], ["O", 0.5317, 0.2908, 0.4077], ["O", 0.5611, 0.1824, 0.7476], ["Ba", 0.701, 0.4019, 0.4347], ["O", 0.2854, 0.1541, 0.9707], ["Ca", 0.1517, 0.0464, 0.8992], ["O", 0.1997, 0.8712, 0.4589], ["Ba", 0.1439, 0.1547, 0.1317], ["Ba", 0.5702, 0.6574, 0.4319], ["O", 0.7728, 0.2051, 0.4561], ["Ba", 0.8452, 0.7336, 0.25], ["Ca", 0.926, 0.1176, 0.4116], ["O", 0.6377, 0.8986, 0.9101], ["O", 0.0167, 0.7096, 0.3528], ["Ca", 0.094, 0.6016, 0.2239], ["O", 0.6459, 0.4554, 0.96], ["Ca", 0.4091, 0.631, 0.2052], ["Ba", 0.0888, 0.4194, 0.9912], ["Ca", 0.806, 0.524, 0.9556], ["O", 0.9509, 0.9648, 0.51], ["Ba", 0.6539, 0.1259, 0.2735], ["Ba", 0.259, 0.7354, 0.016], ["Ba", 0.1158, 0.3414, 0.3497], ["O", 0.4702, 0.2395, 0.1468], ["Ca", 0.2832, 0.5014, 0.7981], ["O", 0.4022, 0.4067, 0.8809], ["Ba", 0.7679, 0.8922, 0.4777], ["Ba", 0.5877, 0.1476, 0.5517], ["O", 0.4071, 0.9392, 0.7795], ["Ba", 0.1937, 0.0722, 0.5288], ["O", 0.5715, 0.4927, 0.5869], ["O", 0.4294, 0.7467, 0.5486], ["Ba", 0.9861, 0.7608, 0.9674], ["O", 0.7357, 0.1812, 0.0949], ["Ca", 0.0426, 0.812, 0.4992], ["O", 0.5769, 0.657, 0.805], ["O", 0.7787, 0.6761, 0.4572], ["Ca", 0.944, 0.5591, 0.4407], ["Ba", 0.3797, 0.1653, 0.3411], ["Ca", 0.4838, 0.8081, 0.8714], ["O", 0.6341, 0.9519, 0.6135], ["O", 0.8195, 0.1035, 0.7521], ["Ca", 0.6328, 0.5641, 0.1321], ["Ca", 0.4542, 0.6223, 0.676], ["Ba", 0.8632, 0.3393, 0.1929], ["O", 0.1195, 0.4536, 0.7975], ["Ba", 0.7341, 0.6147, 0.6498], ["Ba", 0.3681, 0.1393, 0.785], ["O", 0.7654, 0.9422, 0.2821], ["O", 0.3265, 0.5015, 0.6286], ["O", 0.5104, 0.991, 0.2447], ["Ca", 0.4915, 0.3929, 0.2613], ["O", 0.1684, 0.0494, 0.7228], ["Ca", 0.4682, 0.9114, 0.6155], ["O", 0.0439, 0.778, 0.6702], ["O", 0.281, 0.2854, 0.4686], ["O", 0.0101, 0.1067, 0.9773], ["Ba", 0.2573, 0.6358, 0.4634], ["O", 0.1538, 0.8649, 0.9135], ["Ba", 0.8758, 0.263, 0.6202], ["Ba", 0.3826, 0.8827, 0.3605], ["Ba", 0.4124, 0.0441, 0.0814], ["O", 0.2704, 0.0235, 0.2227], ["Ba", 0.2313, 0.8281, 0.7311], ["O", 0.0981, 0.5137, 0.5057], ["O", 0.0935, 0.6186, 0.0479], ["O", 0.8429, 0.6431, 0.8253], ["Ba", 0.8534, 0.2007, 0.926], ["O", 0.9736, 0.8458, 0.1441], ["O", 0.8508, 0.4655, 0.5874], ["Ca", 0.3543, 0.3352, 0.048], ["O", 0.411, 0.0368, 0.5033], ["O", 0.4629, 0.4867, 0.1107], ["O", 0.9007, 0.3887, 0.0032], ["Ca", 0.6603, 0.0257, 0.7779], ["O", 0.2507, 0.7012, 0.2405], ["O", 0.0333, 0.2193, 0.5095], ["Ba", 0.1313, 0.8697, 0.2599], ["O", 0.7579, 0.6732, 0.0589], ["O", 0.4189, 0.5289, 0.3661], ["Ba", 0.1598, 0.3595, 0.6135], ["O", 0.9795, 0.1704, 0.2527], ["O", 0.6666, 0.4103, 0.2229], ["Ca", 0.4823, 0.5654, 0.9466], ["O", 0.3476, 0.6687, 0.8332], ["Ca", 0.7081, 0.7349, 0.8971], ["Ca", 0.6182, 0.3118, 0.0712], ["O", 0.9761, 0.4745, 0.2874]]}, "run_times": ["r²SCAN and HSE06 on the channel's crystal in our DFT code (4 atoms): 11 s on 16 vCPUs (Intel Xeon).", "melt and quench of the insulator on the channel with PET-MAD, 10 runs (277 atoms): 812 to 1,783 s each on 16 vCPUs (AMD EPYC).", "r²SCAN relaxation of the stack in our DFT code, 10 runs (367 atoms): 680 to 2,554 s each on 16 vCPUs (Intel Xeon).", "melt, quench and vibrations of the glass with PET-MAD, on its energy's gradient, 6 runs (96 atoms): 2,388 to 3,480 s each on 4 vCPUs (AMD EPYC).", "r²SCAN relaxation of the glass in our DFT code, 6 runs (96 atoms): 109 to 918 s each on 16 vCPUs (AMD EPYC, Intel Xeon).", "levels of the glass in our DFT code, once with HSE06 and twice with dielectric-dependent PBE0, 6 runs (96 atoms): 302 to 595 s each on 16 vCPUs (AMD EPYC, Intel Xeon)."]}